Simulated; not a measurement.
{"formula": "Rb3Pr3P4S16", "space_group": "P-1", "property": "refractive index and optical absorption", "method": {"name": "r²SCAN+rVV10 by independent particles, moved to HSE06's gap, without excitons, local fields, phonons or spin–orbit coupling", "program": "our DFT code", "known_error": "We have no test with 4f electrons held in the core, and in our tests on 54 other crystals with direct gaps over 1.2 eV, it missed the refractive index measured below the gap by 3% on average."}, "notes": ["The 4f electrons of Pr are held in the core, so every transition from or to them is missing, and the real crystal can absorb light below these onsets.", "The onsets share the error of HSE06's gap. In our tests on six semiconductors with 4f electrons in the core, HSE06's gap was narrower than the measured one, mostly an edge of absorption, by 0.35 eV on average and by up to 0.6.", "Coordinates of k are in the reciprocal axes of the conventional cell.", "The remaining notes are on the crystal's structure and ground state.", "Pr is calculated as trivalent, with its 4f electrons held in the core, so their moment and levels are left out. Its PAW file is pslibrary's, regenerated with an added f projector that was set by agreement with VASP.", "The gap in r²SCAN+rVV10 is usually too narrow, but the 4f levels that are left out, above all Pr's and Tb's, can really lie inside a wide gap, and make the real one narrower still."], "values": {"refractive_index_at_long_wavelengths": 2.16, "electronic_permittivity": 4.67, "refractive_index_at_589_nm": 2.25, "refractive_index_at_589_nm_by_polarisation": {"at 42° from b": 2.19, "at 35° from c": 2.27, "at 5° from a": 2.28}, "birefringence_at_long_wavelengths": 0.067, "birefringence_at_589_nm": 0.085, "abbe_number": 18, "onset_of_direct_absorption_at_1_per_μm_eV": 3.47, "onset_above_band_gap_eV": 0.2, "onset_of_direct_absorption_at_10_per_μm_eV": 4.23, "direct_absorption_at_589_nm_per_μm": 0, "efficiency_of_an_ideal_solar_cell_0.5_μm_thick_by_direct_absorption_percent": 1.5}, "structure": {"cell": {"a": 9.267, "b": 10.505, "c": 14.499, "alpha": 83.52, "beta": 87.93, "gamma": 80.34}, "sites": [["Rb", "2i", 0.1105, 0.1901, 0.2537], ["Rb", "2i", 0.231, 0.4207, 0.6492], ["Rb", "2i", 0.2934, 0.9181, 0.923], ["Pr", "2i", 0.2462, 0.4685, 0.9978], ["Pr", "2i", 0.2571, 0.7193, 0.2644], ["Pr", "2i", 0.2681, 0.9836, 0.5254], ["P", "2i", 0.0329, 0.2791, 0.9021], ["P", "2i", 0.0528, 0.7465, 0.489], ["P", "2i", 0.4944, 0.4281, 0.1848], ["P", "2i", 0.4928, 0.0647, 0.6853], ["S", "2i", 0.0011, 0.6839, 0.9612], ["S", "2i", 0.0589, 0.9133, 0.3959], ["S", "2i", 0.0581, 0.876, 0.1244], ["S", "2i", 0.0752, 0.5581, 0.1751], ["S", "2i", 0.1279, 0.5891, 0.4228], ["S", "2i", 0.1569, 0.2522, 0.4667], ["S", "2i", 0.1799, 0.747, 0.6011], ["S", "2i", 0.252, 0.2593, 0.883], ["S", "2i", 0.2732, 0.0803, 0.7038], ["S", "2i", 0.2862, 0.6311, 0.8281], ["S", "2i", 0.3957, 0.9414, 0.1949], ["S", "2i", 0.3943, 0.2885, 0.1389], ["S", "2i", 0.43, 0.4662, 0.314], ["S", "2i", 0.4436, 0.6016, 0.0959], ["S", "2i", 0.4476, 0.1016, 0.3789], ["S", "2i", 0.4511, 0.7852, 0.4058]], "relaxed_in": "r²SCAN+rVV10", "starting_structure": "a measured one from the Crystallography Open Database"}, "ground_state": {"method": "r²SCAN+rVV10", "program": "our DFT code", "energy_above_hull_meV_per_atom": 0, "magnetic_order_without_4f_moments": "none"}, "notes_on_the_results": {"notes": ["Every transition is moved up by 0.70 eV, which makes the least direct gap 3.29 eV, as in HSE06. That is also its band gap, to within 0.02 eV.", "The transition across r²SCAN+rVV10's least direct gap, at a point near k = (0.28, 0.14, 0.47), is weak: its Kane energy 2|p|²/m is 0.02 eV, as a mean over polarisations. The first transition at that point whose mean Kane energy is 1 eV or more lies 1.59 eV higher.", "Some polarisation reaches 1 per μm at 3.43 eV, and at 3.78 eV all of them do, a spread of 0.35 eV. The first polarisation lies at 40° from a and the last at 46° from b, 88° apart.", "Up to 10 eV, the mean ε₂, smoothed by 0.1 eV, has a peak of 6.4 at 7.1 eV."]}, "run_times": {"this_property": ["Our DFT code, HSE06 single point with band energies (52 atoms, 4 k-points, bands at 9 k-points): 48 min on 32 vCPUs (Intel Xeon).", "Our DFT code, r²SCAN+rVV10 single point with independent-particle optics (52 atoms, 18 k-points, 453 bands, k·p interpolation between the k-points): 3.7 min on 16 vCPUs (Intel Xeon).", "Our DFT code, r²SCAN+rVV10 single point with independent-particle optics (52 atoms, 18 k-points, 1 k-point for the optics, 136 empty bands): 2.5 min on 16 vCPUs (Intel Xeon).", "Together these used 27 vCPU-hours."]}}